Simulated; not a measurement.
{"formula": "BaPd2GaSn", "space_group": "P4/nmm", "property": "Bader charges", "method": {"name": "r²SCAN, with Bader's analysis of the density", "program": "our DFT code", "known_error": "In our tests on over 100 crystals, our DFT code's and VASP's mean charges of an element differed by 0.01 e in the median, and by about 0.3 e at most, in perchlorates, where our DFT code's match a calculation with all the electrons."}, "notes": ["Sites are numbered by element in the order of the structure's list, and are given only where an element's atoms differ by 0.05 e or more.", "A Bader charge is not an oxidation state: in a salt it's usually smaller, and in an alloy it also counts how the atoms share the space.", "Our own script averages the atoms' charges, and gives any maximum of the density on a bond between two like atoms of a non-metal or metalloid to those atoms.", "Electrons between the atoms, as in an electride, count as an atom's unless the density has a maximum there.", "The values leave out spin–orbit coupling."], "structure": {"origin_choice": 2, "cell": {"a": 4.685, "c": 10.502}, "sites": [["Ba", "2c", 0.25, 0.25, 0.2553], ["Pd", "2a", 0.75, 0.25, 0], ["Pd", "2c", 0.25, 0.25, 0.607], ["Ga", "2b", 0.75, 0.25, 0.5], ["Sn", "2c", 0.25, 0.25, 0.8744]], "relaxed_in": "r²SCAN", "starting_structure": "a calculated one from the Open Quantum Materials Database"}, "values": {"mean_charges_e": {"Ba": 1.27, "Pd": -0.82, "Ga": 0.21, "Sn": 0.17}, "charges_of_unlike_sites_e": {"Pd1": -0.72, "Pd2": -0.93}, "mean_basin_volumes_Å3": {"Ba": 25.8, "Pd": 23.7, "Ga": 18.2, "Sn": 24.0}}, "ground_state": {"method": "r²SCAN", "program": "our DFT code", "energy_above_hull_meV_per_atom": 58, "magnetic_order": "none"}, "run_times": {"this_property": ["Our DFT code, r²SCAN single point with Bader charges (10 atoms, 384 k-points): 51 s on 4 vCPUs (Intel Xeon)."]}}